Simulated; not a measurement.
{"formula": "Ba3BiAs", "space_group": "Cmmm", "property": "plasma frequency and Fermi velocity", "method": {"name": "r²SCAN+rVV10", "program": "The DFT code and BoltzTraP2 26.3.1", "known_error": "In our tests on 28 metals, its plasma frequencies missed the measured ones by 13% in the median and were mostly too high, most of all in the magnets Fe and FeSn, at 1.7 and 2.6 times the measured."}, "caution": "Some of these results are doubtful; see the notes after them.", "values": {"plasma_frequency_eV": null, "rms_fermi_velocity_1e5_m_per_s": null, "resistivity_times_mean_free_path_1e-16_ohm_m2": null}, "structure": {"cell": {"a": 11.194, "b": 16.397, "c": 4.761}, "sites": [["Ba", "4i", 0, 0.3454, 0], ["Ba", "8q", 0.189, 0.1177, 0.5], ["Bi", "2a", 0, 0, 0], ["Bi", "2c", 0.5, 0, 0.5], ["As", "4e", 0.25, 0.25, 0]], "relaxed_in": "r²SCAN+rVV10", "starting_structure": "a calculated one from the Alexandria database"}, "ground_state": {"method": "r²SCAN+rVV10", "program": "dft", "energy_above_hull_meV_per_atom": 98, "magnetic_order": "none"}, "notes_on_the_results": {"notes": ["BoltzTraP2 interpolated the bands from 10935 irreducible k-points. The sums over the Fermi surface are at 300 K, without spin–orbit coupling. The plasma frequency is Drude's, unscreened. All electrons are taken to have one mean free path λ, which isn't calculated. Correlations that make electrons heavier are left out. The figures below failed a check, so they are only a guide, and aren't given as values.", "The plasma frequency is 0.40 eV along c, 0.15 along b and 0.13 along a, with a root mean square of 0.26. The root-mean-square velocity is 2.97 × 10⁵ m/s. On their own k-mesh, these sums have 0.013 states per eV and atom at the Fermi level.", "The resistivity times λ is 1000 × 10⁻¹⁶ Ω m² along c, 5500 along b and 7200 along a, with a harmonic mean of 2300. A product of over 999 isn't given as a value, since it is only rough, and the k-mesh's noise can make it far too low.", "With under 0.02 states per eV and atom at the Fermi level the sums are unsure, since the k-meshes may miss or misjudge such small pockets of carriers. The valence and conduction bands overlap by next to nothing, if at all, so the number of carriers depends strongly on the temperature.", "A plasma frequency under 0.2 eV may be mostly the k-mesh's noise.", "The remaining notes are on the crystal's structure and ground state.", "The crystal lies 98 meV per atom above another structure of this formula, one from our own calculations in space group Pnma.", "The ground state's bands, in r²SCAN+rVV10, touch or overlap only slightly, and that functional can close a real gap."]}, "run_times": {"this_property": ["r²SCAN+rVV10 single point with band energies, 18 runs (10 atoms, 120 k-points): from 7 s (bands at 36 k-points) to 2.2 min (bands at 2,187 k-points) on 16 vCPUs, summing to 18 min.", "BoltzTraP2, band interpolation and Boltzmann transport, 5 runs (10 atoms, 5 bands): from 2 s (36 irreducible k-points) to 9 s (1,450 irreducible k-points) on 4 vCPUs (Intel Xeon), summing to 18 s.", "BoltzTraP2, band interpolation and Boltzmann transport, 2 runs (10 atoms, 5 bands): 45 s (3,934 irreducible k-points) and 8.2 min (10,935 irreducible k-points) on 32 vCPUs.", "Together these used 9.7 vCPU-hours."]}}